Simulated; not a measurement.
{"formula": "NbCo3", "space_group": "R-3m", "property": "magnetic moments under pressure", "method": {"name": "r²SCAN, from cells of slightly less and more volume with the shape and atoms relaxed, at 0 K", "program": "dft", "known_error": "In our tests of r²SCAN on three strongly magnetic metals, the net moment's fall with pressure was within 12% of the measured one in two of them, but three times too small in YFe₂, and in 29 crystals whose d ln m/d ln V was 1 or more, another meta-GGA found no magnetic order in half, and typically differed by a factor of two in the rest."}, "notes": ["The remaining notes are on the crystal's structure and ground state.", "r²SCAN puts the magnetic metals Cr, Fe and Co too low in energy beside many of their compounds, so one that has been made can seem unstable, most of all where that element is among its competing phases.", "r²SCAN can give a metal moments that are too large, or that the real one lacks, and can choose the wrong order."], "values": {"log_moment_slope_with_log_volume": 1.55, "hydrostatic_bulk_modulus_GPa": 237}, "structure": {"cell": {"a": 5.135, "c": 18.719}, "sites": [["Nb", "3a", 0, 0, 0], ["Nb", "6c", 0, 0, 0.2179], ["Co", "9e", 0.5, 0, 0], ["Co", "18h", 0.1578, 0.8422, 0.5564]], "relaxed_in": "r²SCAN", "starting_structure": "a calculated one from the Open Quantum Materials Database"}, "ground_state": {"method": "r²SCAN", "program": "dft", "energy_above_hull_meV_per_atom": 42, "magnetic_order": "ferromagnetic"}, "notes_on_the_results": {"notes": ["With 2% less and more volume (steps of 0.02 in ln V), and the shape and atoms relaxed, in the same magnetic order, the pressure changes by +4.97 and −4.53 GPa, which is a bulk modulus of 237 GPa. Each 1% of volume changes a by 0.34% and c by 0.33%.", "The integral of the spin density's size, which is 0.86 μB per atom, changes by −3.00% when squeezed and by +3.22% when stretched, so d ln m/d ln V is 1.55. The net moment changes by −0.012 and +0.013 μB per formula unit.", "The remaining notes are on the crystal's structure and ground state.", "Another structure of this formula, one from the Materials Project in space group P6_3mc, lies 13 meV per atom below the crystal."]}, "run_times": {"this_property": ["r²SCAN relaxation in a fixed cell, 5 runs (12 atoms, 675 k-points, spin-polarised): from 9 s (1 step) to 52 s (3 steps) on 16 vCPUs, summing to 2.5 min."]}}